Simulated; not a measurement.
{"formula": "PtH2I6", "space_group": "C2/c", "property": "Bader charges", "method": {"name": "r²SCAN+rVV10, with Bader's analysis of the density", "program": "our DFT code", "known_error": "In our tests on over 100 crystals, our DFT code's and VASP's mean charges of an element differed by 0.01 e in the median, and by about 0.3 e at most, in perchlorates, where our DFT code's match a calculation with all the electrons."}, "notes": ["Sites are numbered by element in the order of the structure's list, and are given only where an element's atoms differ by 0.05 e or more.", "A Bader charge is not an oxidation state: in a salt it's usually smaller, and in an alloy it also counts how the atoms share the space.", "Our own script averages the atoms' charges, and gives any maximum of the density on a bond between two like atoms of a non-metal or metalloid to those atoms.", "The values leave out spin–orbit coupling."], "caution": "The crystal's structure or ground state is in some doubt; see the notes after the results.", "values": {"mean_charges_e": {"Pt": 0.09, "H": -0.03, "I": -0.01}, "charges_of_unlike_sites_e": {"I1": 0.09, "I2": -0.15, "I3": 0.04}, "mean_basin_volumes_Å3": {"Pt": 18.6, "H": 8.0, "I": 44.4}}, "structure": {"cell": {"a": 14.474, "b": 12.843, "c": 6.846, "beta": 108.73}, "sites": [["Pt", "4e", 0, 0.0749, 0.25], ["H", "8f", 0.1247, 0.4781, 0.8299], ["I", "8f", 0.1085, 0.0745, 1.0004], ["I", "8f", 0.1231, 0.2196, 0.4666], ["I", "8f", 0.1275, 0.3987, 0.0198]], "relaxed_in": "r²SCAN+rVV10", "starting_structure": "a calculated one from the Alexandria database"}, "ground_state": {"method": "r²SCAN+rVV10", "program": "our DFT code", "energy_above_hull_meV_per_atom": 27, "magnetic_order": "none"}, "notes_on_the_results": {"notes": ["The remaining notes are on the crystal's structure and ground state.", "In our tests on compounds of Rh, Ir, Pd, Pt or Au with oxygen or a halogen, so narrow a gap in r²SCAN+rVV10 was typically 45 to 65% narrower than HSE06's, which may itself be too wide."]}, "run_times": {"this_property": ["Our DFT code, r²SCAN+rVV10 single point with Bader charges (18 atoms, 75 k-points): 39 s on 16 vCPUs (Intel Xeon)."]}}